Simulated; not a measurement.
{"formula": "Ba3InO", "space_group": "Pm-3m", "property": "electron–phonon coupling and superconductivity", "method": {"name": "An attempt at harmonic phonons and their coupling to the electrons by linear response in r²SCAN, without spin–orbit coupling", "program": "dft", "known_error": "In our tests, several metals that have been made had an imaginary phonon in PBEsol, and of the 48 that didn't, three had one in r²SCAN."}, "notes": ["The run wasn't on the structure given, but on the one to which it relaxes again in r²SCAN without dispersion forces or moments."], "caution": "The crystal's structure or ground state is in some doubt; see the notes after the results.", "structure": {"cell": {"a": 5.475}, "sites": [["Ba", "3c", 0, 0.5, 0.5], ["In", "1a", 0, 0, 0], ["O", "1b", 0.5, 0.5, 0.5]], "relaxed_in": "r²SCAN+rVV10", "starting_structure": "a calculated one, made by putting other elements into a structure from the Materials Project or the Crystallography Open Database and relaxing it with the learned potential PET-OMat"}, "values": {"electron_phonon_coupling_lambda": null, "superconducting_temperature_K": null}, "ground_state": {"method": "r²SCAN+rVV10", "program": "dft", "energy_above_hull_meV_per_atom": 0, "magnetic_order": "ferromagnetic"}, "notes_on_the_results": {"notes": ["No value is given. The ground state has moments, which a run in PBEsol didn't keep, and this calculation is of the crystal without them.", "In r²SCAN it has an imaginary harmonic phonon, of 2.4i meV at q = (0.5, 0.5, 0.5) in the reciprocal axes of the cell that is given. The crystal may distort, or be held by its atoms' own motion, or the functional may be wrong. A mode this small can also come from too few k-points. Over the three modes of that frequency, Ba has 100% of the atoms' mean square displacement. Of the mean square motion between Ba and its nearest neighbours (O), nearly all is across the bonds. There were 2 runs, in which the phonons' mesh, the k-points and the Fermi surface's mesh stood for supercells of the following widths. At 17, 33 and 99 Å, some phonons came out imaginary between the calculated wavevectors. At 19, 38 and 114 Å, a calculated phonon was imaginary, at 2.4i meV.", "The remaining notes are on the crystal's structure and ground state.", "DFT often gives a metal weak moments that the real one lacks, so this one's may not be real."]}, "run_times": {"this_property": ["r²SCAN single point, 2 runs (5 atoms): 4 s (54 k-points) and 5 s (9×9×9 k-mesh) on 4 vCPUs (AMD EPYC).", "r²SCAN relaxation (5 atoms, 256 k-points, 4 steps): 6 s on 4 vCPUs (AMD EPYC).", "r²SCAN DFPT electron–phonon coupling with its ground state, Boltzmann resistivity and Eliashberg equations, completed despite an imaginary phonon, 2 runs (5 atoms): 4.9 min (6×6×6 k-mesh, 3×3×3 q-mesh, 18×18×18 fine k- and q-mesh) and 8.8 min (256 k-points, 32-point q-mesh, 6,912-point fine k- and q-mesh) on 16 vCPUs (AMD EPYC).", "Together these used 3.7 vCPU-hours."]}}